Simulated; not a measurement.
{"formula": "CaAu2F12", "space_group": "P-4m2", "property": "Mössbauer parameters", "of": {"nucleus": "197Au"}, "method": {"name": "r²SCAN+rVV10", "program": "dft", "known_error": "Those of linear gold(I) were 11 to 38% too small, and those of square-planar gold(III) up to 1.9 mm/s off, most of all where the measured one is near zero."}, "notes": ["Spin–orbit coupling is left out, which can move the gradients at and beside Au. In our tests it moved some heavy elements' by next to nothing, and Bi's in Bi₂Se₃ by over half.", "The remaining notes are on the crystal's structure and ground state.", "A real form can lie above another if it is made at high pressure or temperature. DFT can also misrank two forms, as r²SCAN puts rutile above anatase, and hcp Co above bcc.", "In our tests on compounds of Rh, Ir, Pd, Pt or Au with oxygen or a halogen, the gap in r²SCAN+rVV10 was typically 30 to 50% narrower than HSE06's, which may itself be too wide."], "values": {"sites": {"Au": {"isomer_shift_mm_per_s": null, "quadrupole_splitting_mm_per_s": -1.39, "Vzz_1e21_V_per_m2": -13.1, "asymmetry": 0.06, "Vzz_axis": "along c (towards a neighbouring F)"}}}, "structure": {"cell": {"a": 6.015, "c": 6.465}, "sites": [["Ca", "1a", 0, 0, 0], ["Au", "2g", 0, 0.5, 0.2391], ["F", "2g", 0, 0.5, 0.5316], ["F", "2g", 0, 0.5, 0.9435], ["F", "8l", 0.2066, 0.2579, 0.2282]], "relaxed_in": "r²SCAN+rVV10", "starting_structure": "a calculated one from the Materials Project"}, "ground_state": {"method": "r²SCAN+rVV10", "program": "dft", "energy_above_hull_meV_per_atom": 34, "magnetic_order": "none"}, "notes_on_the_results": {"notes": ["The parameters are for atoms at rest. Velocities are for the γ ray of 77.3 keV. The splitting has the sign of eQVzz, for the ground level's tabulated quadrupole moment Q of +547 mb (Stone, IAEA, INDC(NDS)-0833, 2021).", "At Au the isomer shift comes out as +0.76 mm/s.", "By Löwdin's projections in the DFT code, Au's d orbitals hold 8.25 electrons, and dxy + dx²−y² − (dxz + dyz)/2 − dz² is −0.03, with z along the axis of Vzz. These counts move charge from anions to cations, so they compare only between sites with like neighbours, and to about 0.03 electron. A positive imbalance makes Vzz more positive, but uneven p orbitals, which aren't counted, often outweigh it.", "The isomer shift is against a source in Pt, from the density at the nucleus by a straight line that is fitted to the measured shifts of 12 sites. It misses those by nearly a fifth of their range, so the shift isn't given as a value.", "The remaining notes are on the crystal's structure and ground state.", "The crystal lies 34 meV per atom above another structure of this formula, one built by analogy in space group C2."]}, "run_times": {"this_property": ["r²SCAN+rVV10 single point with electric field gradients (15 atoms, 144 k-points): 24 s on 4 vCPUs (Intel Xeon).", "r²SCAN+rVV10 single point (15 atoms, 144 k-points): 25 s on 4 vCPUs (AMD EPYC).", "Together these used 3.3 vCPU-minutes."]}}